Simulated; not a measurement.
{"formula": "Nd2V2O4(SeO3)4·H2O", "space_group": "C2/c", "property": "orbital make-up of the electronic states", "method": {"name": "r²SCAN, with Löwdin's projections of the states", "program": "our DFT code", "known_error": "In our tests on 61 crystals, our DFT code and VASP agreed within 0.05 eV on a centre and 1 point on a share nine times in ten, but another choice of orbitals often changes a share by 10 to 60% of itself, and typically moves a centre by 0.1 eV, or by 0.3 for an early metal's d and 0.7 for a metal's p."}, "notes": ["Our DFT code projects the states on free atoms' orbitals, made orthogonal by Löwdin's method, and our own script averages over energy, so counts and shares are approximate.", "A shell's centre is the mean energy of the middle 80% of its filled states, over all its element's atoms, and its marks are the means around their 10% and 90% points. Its count includes its share of the bonds, so a formally empty shell has one too.", "What a shell has below the lowest energy that is counted, as in the 2s bands of N, O and F, is left out, so its count can be short.", "Energies are from the valence-band top, and states are counted down to −12 eV. A shell may have gaps between its marks, so its centre is a mean and needn't be a level. Weight in a distant band can pull a mark far out, and the centre too.", "The shares of the highest filled and the lowest empty state are means over any states that are degenerate with them. Those within 0.3 eV can differ, since a flatter band nearby can outweigh that state.", "The rest of the states lies in shells that aren't named, such as most elements' outer s, or in no orbital, as between the atoms. Most metals' empty p shells aren't projected on, so their neighbours' counts and shares take in part of that weight.", "The d shell of Nd is wide enough to take in part of the neighbours' states, so its weight in the filled states can be too high.", "These states are calculated without spin–orbit coupling, which would split Se 4p.", "The remaining notes are on the crystal's structure and ground state.", "Nd is calculated as trivalent, with its 4f electrons held in the core, so their moment and levels are left out. Its PAW file is pslibrary's, regenerated with an added f projector that was set by agreement with VASP.", "The gap in r²SCAN is usually too narrow, but the 4f levels that are left out, above all Pr's and Tb's, can really lie inside a wide gap, and make the real one narrower still."], "values": {"filled_shells": {"Nd 5d": {"electrons_per_atom": 1.1, "centre_eV": -3.15, "lower_mark_eV": -6.3, "upper_mark_eV": -1.0}, "V 3d": {"electrons_per_atom": 2.9, "centre_eV": -3.34, "lower_mark_eV": -5.1, "upper_mark_eV": -2.1}, "H 1s": {"electrons_per_atom": 0.3, "centre_eV": -6.89, "lower_mark_eV": -7.3, "upper_mark_eV": -3.5}, "Se 4p": {"electrons_per_atom": 2.1, "centre_eV": -4.71, "lower_mark_eV": -6.2, "upper_mark_eV": -1.1}, "O 2p": {"electrons_per_atom": 4.8, "centre_eV": -2.58, "lower_mark_eV": -5.8, "upper_mark_eV": -0.7}}, "shares_within_0.3_eV_of_the_valence_band_top_percent": {"O 2p": 77, "Se 4p": 10, "Nd 5d": 2, "the rest": 10}, "shares_within_0.3_eV_of_the_conduction_band_bottom_percent": {"V 3d": 73, "O 2p": 20, "Se 4p": 3, "the rest": 3}, "shares_of_the_highest_filled_state_percent": {"O 2p": 76, "Se 4p": 11, "Nd 5d": 2, "the rest": 11}, "shares_of_the_lowest_empty_state_percent": {"V 3d": 75, "O 2p": 18, "Se 4p": 4, "H 1s": 1, "the rest": 3}}, "structure": {"cell": {"a": 24.962, "b": 6.961, "c": 8.295, "beta": 91.79}, "sites": [["Nd", "8f", 0.2191, 0.0733, 0.2973], ["V", "8f", 0.0502, 0.2792, 0.1948], ["H", "8f", 0.018, 0.1573, 0.8288], ["Se", "8f", 0.1031, 0.0867, 0.5216], ["Se", "8f", 0.1751, 0.4322, 0.9453], ["O", "4e", 0, 0.9248, 0.25], ["O", "8f", 0.0168, 0.2876, 0.3884], ["O", "8f", 0.0753, 0.4862, 0.1734], ["O", "8f", 0.0767, 0.1429, 0.0113], ["O", "8f", 0.1082, 0.1318, 0.3169], ["O", "8f", 0.1685, 0.0349, 0.548], ["O", "8f", 0.1975, 0.3494, 0.1264], ["O", "8f", 0.1974, 0.2711, 0.8083], ["O", "8f", 0.2267, 0.4023, 0.4285]], "relaxed_in": "r²SCAN", "starting_structure": "a measured one from the Crystallography Open Database"}, "ground_state": {"method": "r²SCAN", "program": "our DFT code", "energy_above_hull_meV_per_atom": 0, "magnetic_order_without_4f_moments": "none"}, "run_times": {"this_property": ["Our DFT code, r²SCAN single point with density of states (54 atoms, 48 k-points, 567-point k-mesh for the density of states): 7.6 min on 16 vCPUs (AMD EPYC)."]}}